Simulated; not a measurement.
{"formula": "NaLaI4", "space_group": "P2/m", "property": "orbital make-up of the electronic states", "method": {"name": "r²SCAN+rVV10, with Löwdin's projections of the states", "program": "our DFT code", "known_error": "In our tests on 61 crystals, our DFT code and VASP agreed within 0.05 eV on a centre and 1 point on a share nine times in ten, but another choice of orbitals often changes a share by 10 to 60% of itself, and typically moves a centre by 0.1 eV, or by 0.3 for an early metal's d and 0.7 for a metal's p."}, "notes": ["Our DFT code projects the states on free atoms' orbitals, made orthogonal by Löwdin's method, and our own script averages over energy, so counts and shares are approximate.", "A shell's centre is the mean energy of the middle 80% of its filled states, over all its element's atoms, and its marks are the means around their 10% and 90% points. Its count includes its share of the bonds, so a formally empty shell has one too.", "Energies are from the valence-band top, and states are counted down to −12 eV, or −17 for La 5d and I 5p. A shell may have gaps between its marks, so its centre is a mean and needn't be a level. Weight in a distant band can pull a mark far out, and the centre too.", "The shares of the highest filled and the lowest empty state are means over any states that are degenerate with them. Those within 0.3 eV can differ, since a flatter band nearby can outweigh that state.", "The rest of the states lies in shells that aren't named, such as most elements' outer s, or in no orbital, as between the atoms. Most metals' empty p shells aren't projected on, so their neighbours' counts and shares take in part of that weight.", "The d shell of La is wide enough to take in part of the neighbours' states, so its weight in the filled states can be too high.", "The f shell of La is empty in the free atom, so its count is mixed in from other states, and its weight in the filled states depends much on the projection.", "r²SCAN puts the empty f levels of La too low, so their share of the lowest empty states can be too high.", "These states are calculated without spin–orbit coupling, which would split I 5p.", "The remaining notes are on the crystal's structure and ground state.", "The gap of a halide in r²SCAN+rVV10 is typically 25 to 35% too narrow, by our tests.", "With spin–orbit coupling a gap in r²SCAN+rVV10 is usually too narrow, so it needn't be nearer the real one than the gap without."], "values": {"filled_shells": {"La 5d": {"electrons_per_atom": 1.7, "centre_eV": null, "lower_mark_eV": null, "upper_mark_eV": -0.8}, "La 4f": {"electrons_per_atom": 0.2, "centre_eV": -0.83, "lower_mark_eV": -2.7, "upper_mark_eV": -0.3}, "I 5p": {"electrons_per_atom": 5.4, "centre_eV": -1.22, "lower_mark_eV": -2.2, "upper_mark_eV": -0.3}}, "shares_within_0.3_eV_of_the_valence_band_top_percent": {"I 5p": 96, "La 4f": 2, "La 5d": 2, "the rest": 1}, "shares_within_0.3_eV_of_the_conduction_band_bottom_percent": {"La 5d": 52, "La 4f": 39, "I 5p": 5, "the rest": 4}, "shares_of_the_highest_filled_state_percent": {"I 5p": 95, "La 4f": 4, "the rest": 1}, "shares_of_the_lowest_empty_state_percent": {"La 5d": 85, "I 5p": 7, "the rest": 8}}, "structure": {"cell": {"a": 6.967, "b": 4.631, "c": 7.802, "beta": 91.31}, "sites": [["Na", "1a", 0, 0, 0], ["La", "1f", 0, 0.5, 0.5], ["I", "2m", 0.2633, 0, 0.6658], ["I", "2n", 0.2514, 0.5, 0.1735]], "relaxed_in": "r²SCAN+rVV10", "starting_structure": "a calculated one from the Alexandria database"}, "ground_state": {"method": "r²SCAN+rVV10", "program": "our DFT code", "energy_above_hull_meV_per_atom": 57, "magnetic_order": "none"}, "notes_on_the_results": {"notes": ["Part of La 5d lies far down, among the s bands, which pull its lower mark down to −9.7 eV, and can pull its centre too, which comes out at −2.35 eV, so neither is given as a value."]}, "run_times": {"this_property": ["Our DFT code, r²SCAN+rVV10 single point with density of states (6 atoms, 96 k-points, 672-point k-mesh for the density of states): 11 s on 16 vCPUs (AMD EPYC)."]}}